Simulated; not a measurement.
{"formula": "RbLaW2O8", "space_group": "C2/m", "property": "doping limits", "method": {"name": "r²SCAN supercells of the charged native defects, at one k-point, corrected for their size, and set against HSE06's band edges", "program": "VASP 6.6.1, with our DFT code for the band edges and the permittivity, and pydefect 0.10.1 for the correction", "known_error": "Where two crystals' limits differed by 0.75 eV or more, the one with the lower value had reached the higher measured carrier density in 26 of 26 p-type pairs, mostly against three oxides, and 36 of 47 n-type ones, and in wide gaps the limits can be too hopeful by 0.7 eV or more."}, "notes": ["The limits are from vacancies of Rb, La, W and O; interstitial Rb, La, W and O; the antisites O on Rb, O on La, O on W, Rb on O, La on O, La on Rb, W on O, W on Rb, W on La, Rb on La and La on W. Of the sites of O, only three were calculated. Net charges are in brackets, with any spin. With its electrons paired, each is taken at its usual charges, or, if it has none, at growing charges of both signs, up to one that is too great for it, and beyond 4 only as far as its ions' full charges lead. Unpaired electrons are tried where one of those states has a level for them. A listed state needn't be the defect's stable one anywhere in the gap, and at a high charge may include carriers that the host traps beside it. The supercell has 96 atoms, and its images lie 10.9 Å apart. There, at one mean-value k-point, away from Γ, VASP relaxed 166 defect structures with PBEsol, and then, with r²SCAN, each defect's best at each charge that it held. A relaxation stops, often at its first step in the second functional, once it is predicted to gain under 4 meV more in the first or 8 meV in the second, and that gain is counted. One that runs out of steps may have up to 50 meV left. The size correction (after Kumagai and Oba) uses a static permittivity of 12.3 to 14.2 by axis.", "A limit is the Fermi level at which the first of these native defects costs nothing, and says nothing of whether a dopant dissolves or is shallow.", "The remaining notes are on the crystal's structure and ground state.", "In a wide-gap oxide of Ti, V, Nb, Ta, Mo or W, the gap in r²SCAN is typically 0 to 15% below the measured edge of absorption, by our tests."], "caution": "Some of these results are doubtful; see the notes after them.", "structure": {"cell": {"a": 10.39, "b": 10.941, "c": 7.682, "beta": 126.03}, "sites": [["Rb", "4i", 0.1853, 0, 0.5322], ["La", "4g", 0, 0.1973, 0], ["W", "4h", 0, 0.3369, 0.5], ["W", "4i", 0.3024, 0, 0.0672], ["O", "4i", 0.0836, 0, 0.9084], ["O", "4i", 0.4859, 0, 0.6547], ["O", "8j", 0.0438, 0.2389, 0.3571], ["O", "8j", 0.1667, 0.3745, 0.0519], ["O", "8j", 0.2154, 0.3743, 0.7307]], "relaxed_in": "r²SCAN", "starting_structure": "a measured one from the Crystallography Open Database"}, "values": {"host_band_gap_eV": 5.2, "p_type_limit_above_valence_band_eV": 1.75, "n_type_limit_below_conduction_band_eV": 0.45, "growth_for_these_limits": "the best for each doping", "are_only_lower_bounds": true}, "ground_state": {"method": "r²SCAN", "program": "our DFT code", "energy_above_hull_meV_per_atom": 0, "magnetic_order": "none"}, "notes_on_the_results": {"notes": ["Aligned by the mean electrostatic potential, HSE06's valence-band top lies 0.72 eV below r²SCAN's, and its conduction-band bottom 0.46 eV above r²SCAN's, whose gap is 4.01 eV with the supercell's settings. These values leave out spin–orbit coupling, which narrows the ground state's gap by 0.08 eV. HSE06 can make a gap this wide too narrow, and both limits too hopeful. In our tests the limits were up to 0.7 eV too hopeful in main-group oxides and nitrides, and the gaps fell shortest in salts, while those of titanates and a tantalate were about right. The chemical potentials are bounded by the crystal's competing phases, calculated in our DFT code with r²SCAN at 0 K, and by O₂ at 1000 K and 1 bar, with free energies from CODATA and the NIST-JANAF tables. Any lower form of its own formula is ignored.", "p-type limit: 1.75 eV, counted from the valence-band top into the gap. With the Fermi level there, La on Rb (2+) costs nothing. This is in the growth that favours p-type doping most, with chemical potentials, counted from the elements at 0 K, of −2.86 eV for Rb, −8.65 eV for La, −6.44 eV for W and −1.10 eV for O, in equilibrium with O₂ gas at 1000 K and 1 bar, solid Rb₂W₂O₇ from the Materials Project and solid Rb₂WO₄ from the Materials Project.", "In that growth, with the Fermi level at the valence-band top, the formation energies, in the order in which the donors would pin it, are −3.50 eV for La on Rb (2+), −2.35 eV for the O vacancy (2+), −5.67 eV for interstitial W (6+), −2.55 eV for W on La (3+), −4.16 eV for La on O (5+), −2.47 eV for interstitial La (3+), −3.89 eV for interstitial W (5+, spin 1/2), −3.57 eV for W on Rb (5+), −2.05 eV for Rb on O (3+), −5.23 eV for W on O (8+), −3.86 eV for W on O (7+, spin 1/2), −1.58 eV for La on O (4+, spin 1/2), −2.36 eV for W on O (6+), −1.39 eV for W on Rb (4+, spin 1/2), −0.38 eV for W on O (5+, spin 1/2), 0.35 eV for W on La (2+, spin 1/2), 0.65 eV for Rb on O (2+, spin 1/2), 1.06 eV for La on O (3+), 1.88 eV for W on O (4+, spin 1), 0.97 eV for interstitial La (2+, spin 1/2), 0.68 eV for the O vacancy (+, spin 1/2), 1.75 eV for O on Rb (2+, spin 1/2), 0.98 eV for interstitial Rb (+), 1.14 eV for La on Rb (+, spin 1/2), 4.65 eV for W on O (3+, spin 1/2), 5.86 eV for O on W (3+, spin 3/2), 4.65 eV for La on O (2+, spin 1/2), 2.91 eV for O on Rb (+), 6.06 eV for O on W (2+), 7.98 eV for W on O (2+), 4.32 eV for Rb on O (+), 6.89 eV for O on W (+, spin 1/2), 7.00 eV for O on La (+, spin 1), 8.51 eV for La on O (+) and 11.68 eV for W on O (+, spin 1/2). For a lower form of O on W (3+, spin 3/2) there is only a rough estimate from PBEsol, by which it would pin the Fermi level later. La on Rb (2+) has 8 O at 2.34 to 3.02 Å, where Rb had 8 O at 2.68 to 3.08 Å, and lies 0.4 Å off the site.", "n-type limit: 0.45 eV, counted from the conduction-band bottom into the gap. With the Fermi level there, the Rb vacancy (−) and Rb on La (2−) cost nothing. This is in the growth that favours n-type doping most, with chemical potentials, counted from the elements at 0 K, of −1.51 eV for Rb, −4.57 eV for La, 0.00 eV for W and −3.39 eV for O, in equilibrium with elemental W and solid La₂WO₆ from the Materials Project.", "In that growth, with the Fermi level at the conduction-band bottom, the formation energies, in the order in which the acceptors would pin it, are −0.45 eV for the Rb vacancy (−), −0.89 eV for Rb on La (2−), −0.53 eV for the La vacancy (3−), −0.41 eV for La on W (3−), 0.11 eV for interstitial O (2−), 1.67 eV for the W vacancy (6−), 3.12 eV for the W vacancy (5−, spin 1/2), 2.56 eV for O on Rb (4−, spin 1/2), 2.11 eV for O on Rb (3−), 4.53 eV for O on La (5−), 6.02 eV for O on W (6−), 4.55 eV for O on La (4−, spin 1/2), 5.72 eV for O on W (5−, spin 1/2), 2.30 eV for La on W (2−, spin 1/2), 4.03 eV for O on La (3−), 5.84 eV for W on O (4−), 3.13 eV for O on Rb (2−, spin 1/2), 4.96 eV for W on O (3−, spin 1/2), 7.30 eV for O on W (4−), 6.74 eV for La on O (3−), 2.47 eV for interstitial O (−, spin 1/2), 5.31 eV for W on O (2−), 8.72 eV for O on W (3−, spin 1/2), 6.97 eV for O on La (2−, spin 1/2), 4.79 eV for O on Rb (−), 5.03 eV for Rb on O (−), 5.27 eV for La on O (−), 5.70 eV for W on O (−, spin 1/2), 11.57 eV for O on W (2−, spin 1), 10.45 eV for O on La (−) and 14.49 eV for O on W (−, spin 1/2). Where a defect costs more at a greater charge, by these energies it never takes that charge with the Fermi level in the gap. Around the Rb vacancy (−), its 8 nearest O (at first 2.68 to 3.08 Å away) move by under 0.05 Å on average.", "O on La (3+), O on La (2+) and O on W (4+) are left out, since each doesn't hold that charge here, and takes electrons from the valence band or from distant atoms. O on W (8−), O on W (7−), Rb on O (3−), Rb on O (2−) and La on O (2−) are left out, since each doesn't hold that charge here, and gives electrons to the conduction band or to distant atoms. O on Rb (3+) is left out, since it gave no energy, so a limit may in truth lie deeper in the gap. Whether a defect holds a charge was tested only in PBEsol or r²SCAN, so a state that is left out might be held with the Fermi level between r²SCAN's band edge and HSE06's. The n-type limit lies beyond r²SCAN's own band edge, so such a state could pin the Fermi level sooner. One of the runs for each of O on W (2+), W on O (8+), O on Rb (3−) and O on La (5−) gave no usable energy, so a cheaper form may have been missed. A hole or an electron in a wide orbital that is made of a band's own states is taken to move with that band's edge from r²SCAN to HSE06. The formation energies above include that change, which is 0.46 eV for La on Rb (+, spin 1/2), 0.46 eV for O on Rb (4−, spin 1/2), 0.92 eV for La on O (3−) and 0.92 eV for W on O (4−).", "A self-trapped electron in the perfect crystal, which isn't counted here, costs nothing with the Fermi level 0.73 eV below the conduction-band bottom, so by this method it pins the Fermi level there first.", "Another form of this crystal is 2 meV per atom lower, so this one may be unstable to a distortion that this supercell can't hold."]}, "run_times": {"this_property": ["Our DFT code, r²SCAN single point (24 atoms, 3×3×3 k-mesh): 12 s on 4 vCPUs (Intel Xeon 6975P-C).", "Our DFT code, HSE06 single point with band energies (24 atoms, 16 k-points, bands at 4 k-points): 57 s on 16 vCPUs (AMD EPYC).", "Our DFT code, r²SCAN single point with band energies (24 atoms, 60 k-points, bands at 4 k-points): 9 s on 16 vCPUs (Intel Xeon).", "Our DFT code, r²SCAN DFPT Γ-point phonons, permittivity and Born charges with their ground state (24 atoms, 3×3×3 k-mesh, further k-points of its own for the field's response): 6 s on one H100 GPU.", "pydefect, finite-size charge corrections, 232 runs: 1 to 4 s each on 4 vCPUs, summing to 9.3 min.", "Its runs, timed or not, include those on the perfect crystal, and any on an element, but not those behind its hull of competing phases."]}}